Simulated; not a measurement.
{"formula": "Zr2PdZn2", "space_group": "C2/m", "property": "relaxed structure and formation energy", "method": {"name": "r²SCAN", "program": "dft", "known_error": "On alloys and other crystals with few anions or none in our tests, it missed measured formation enthalpies by 0.05 eV per atom and volumes by 1.5% on average. Its competing phases and elements may have used any of our builds. Put on one zero, their energies agreed within 0.13 meV per atom in nine of ten, but about one magnetic run in fifty ended in another state."}, "notes": ["DFT took every step of the relaxation. No distortion of lower symmetry was looked for, except any that an order of spins or orbitals brings, so the crystal may be unstable against one.", "The hull is built from a list of measured and predicted phases of these elements, in the same method. Most of those were relaxed by a learned potential and then loosely by DFT, which in a few left the potential's cell as it was.", "In our tests the cohesive energies of 22 transition metals missed by 0.4 eV per atom on average, and a compound carries its elements' errors in proportion.", "The states at the Fermi level are averaged over about 0.1 eV.", "A label such as Zr1 counts that element's sites, in the structure's order.", "The formation energy is relative to ω-Zr (lower in r²SCAN than its usual form), fcc Pd (ferromagnetic in r²SCAN, unlike the real metal; the moments lower that metal by about 10 meV per Pd atom) and hcp Zn.", "Our list of phases has no other structure of this formula, so none was compared."], "caution": "Some of these results are doubtful; see the notes after them.", "structure": {"cell": {"a": 9.966, "b": 4.4, "c": 8.606, "beta": 110.09}, "sites": [["Zr", "4i", 0.0255, 0, 0.339], ["Zr", "4i", 0.1734, 0, 0.0887], ["Pd", "4i", 0.267, 0, 0.6737], ["Zn", "4i", 0.3652, 0, 0.4251], ["Zn", "4i", 0.4722, 0, 0.1276]], "relaxed_in": "r²SCAN", "before_relaxation": {"source": "a calculated one from the Alexandria database", "space_group": "C2/m", "cell": {"a": 9.939, "b": 4.515, "c": 8.378, "beta": 107.4}, "sites": [["Zr", "4i", 0.0391, 0, 0.3481], ["Zr", "4i", 0.1711, 0, 0.082], ["Pd", "4i", 0.2646, 0, 0.685], ["Zn", "4i", 0.366, 0, 0.4174], ["Zn", "4i", 0.4704, 0, 0.1328]]}}, "values": {"formation_energy_eV_per_atom": -0.392, "energy_above_hull_meV_per_atom": 104, "cohesive_energy_eV_per_atom": 4.08, "band_gap_eV": 0.0, "states_at_fermi_level_per_eV_per_atom": 0.76, "unenhanced_sommerfeld_coefficient_mJ_per_K2_per_mol_of_atoms": 1.8, "density_g_per_cm3": 7.86, "volume_Å3_per_atom": 17.72, "magnetic_order": "none", "dimensions_of_bonding": 3, "is_polar": false, "nearest_neighbours_Å": {"Zn–Zn": 2.44, "Pd–Zn": 2.56, "Zr–Zn": 2.79}, "neighbours": {"Zr1": "7 Zn at 2.79 to 3.21 Å, 4 Pd (1 at 2.88 and 3 at 3.05 Å) and 3 Zr (1 at 2.98, 1 at 3.00 and 1 at 3.53 Å)", "Zr2": "6 Zn at 2.87 to 3.07 Å, 2 Pd at 2.92 Å and 5 Zr at 3.00 to 3.53 Å", "Pd": "4 Zn (2 at 2.56, 1 at 2.57 and 1 at 2.64 Å) and 6 Zr (1 at 2.88, 2 at 2.92 and 3 at 3.05 Å)", "Zn1": "2 Zn at 2.55 and 3.09 Å, 3 Pd (2 at 2.56 and 1 at 2.64 Å) and 6 Zr at 2.87 to 3.21 Å", "Zn2": "2 Zn at 2.44 and 3.09 Å, 1 Pd at 2.57 Å and 7 Zr at 2.79 to 3.07 Å"}, "shortest_distances_of_other_pairs_Å": {"Pd–Pd": 3.63}, "lowest_mixture_of_other_formulas": [{"formula": "ZrZn2", "space_group": "Fd-3m", "share_of_atoms": 0.6, "formation_energy_eV_per_atom": -0.374, "structure_is_from": "the Materials Project"}, {"formula": "ZrPd", "space_group": "Cmcm", "share_of_atoms": 0.4, "formation_energy_eV_per_atom": -0.68, "structure_is_from": "the Materials Project"}], "energy_above_that_mixture_meV_per_atom": 104, "lower_form_from_a_second_start": {"space_group": "C2/m", "cell": {"a": 10.22, "b": 4.16, "c": 9.359, "beta": 115.29}, "sites": [["Zr", "4i", 0.0032, 0, 0.3265], ["Zr", "4i", 0.1786, 0, 0.1032], ["Pd", "4i", 0.2779, 0, 0.6451], ["Zn", "4i", 0.3692, 0, 0.429], ["Zn", "4i", 0.4711, 0, 0.1171]]}}, "notes_on_the_results": {"notes": ["Started from a learned potential's guess instead, DFT relaxes the crystal into another form, with space group C2/m and 17.99 Å³ per atom, which is 5 meV per atom lower, and which the energy above the hull doesn't count. That form is ferromagnetic, with moments of up to 0.27 μB within atomic spheres.", "Neighbours in that form: Zr1 has 6 Zn (2 at 2.78, 2 at 2.87 and 2 at 2.95 Å), 4 Pd (2 at 2.98, 1 at 3.00 and 1 at 3.10 Å) and 5 Zr (2 at 3.28, 1 at 3.64 and 2 at 3.71 Å) [1 more Zn at 3.44 Å]. Zr2 has 6 Zn at 2.83 to 3.01 Å, 2 Pd at 3.03 Å and 7 Zr at 3.28 to 3.71 Å. Pd has 4 Zn (2 at 2.49, 1 at 2.56 and 1 at 2.58 Å) and 6 Zr at 2.98 to 3.10 Å. Zn1 has 1 Zn at 2.43 Å, 3 Pd (2 at 2.49 and 1 at 2.56 Å) and 5 Zr (1 at 2.83, 2 at 2.87 and 2 at 2.95 Å). Zn2 has 1 Zn at 2.50 Å, 1 Pd at 2.58 Å and 7 Zr at 2.78 to 3.01 Å. The shortest Pd–Pd distance is 3.27 Å.", "The other values and the later notes are of the crystal, and not of that form.", "No lower state came from starting with parallel or opposed spins."]}, "run_times": {"relaxation_and_ground_state": ["The learned potential PET-MAD, first guess at the structure, which DFT may not use (10 atoms): 11 s on 4 vCPUs (Intel Xeon).", "r²SCAN single point, 7 runs (10 atoms): from 16 s (192 k-points, light settings) to 32 s (64 k-points, spin-polarised) on 4 vCPUs (Intel Xeon), summing to 2.6 min.", "r²SCAN single point, 23 runs: from 5 s (10 atoms, 240 k-points, spin-polarised, light settings) to 2.3 min (20 atoms, 120 k-points, spin-polarised, light settings) on 16 vCPUs, summing to 14 min.", "r²SCAN relaxation, 3 runs (10 atoms): from 12 s (100 k-points, 5 steps) to 71 s (240 k-points, spin-polarised, 8 steps) on 16 vCPUs (Intel Xeon), summing to 1.9 min.", "r²SCAN single point with band energies (10 atoms, 288 k-points, bands at 368 k-points): 18 s on 16 vCPUs (Intel Xeon).", "Together these used 4.4 vCPU-hours."]}}